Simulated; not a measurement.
{"formula": "Tm3Pt", "space_group": "Pnma", "property": "orbital make-up of the electronic states", "method": {"name": "r²SCAN, with Löwdin's projections of the states", "program": "our DFT code", "known_error": "In our tests on 61 crystals, our DFT code and VASP agreed within 0.05 eV on a centre and 1 point on a share nine times in ten, but another choice of orbitals often changes a share by 10 to 60% of itself, and typically moves a centre by 0.1 eV, or by 0.3 for an early metal's d and 0.7 for a metal's p."}, "notes": ["Our DFT code projects the states on free atoms' orbitals, made orthogonal by Löwdin's method, and our own script averages over energy, so counts and shares are approximate.", "A shell's centre is the mean energy of the middle 80% of its filled states, over all its element's atoms, and its marks are the means around their 10% and 90% points. Its count includes its share of the bonds, so a formally empty shell has one too.", "Energies are from the Fermi level, and states are counted down to −12 eV, or −17 for Tm 5d. A shell may have gaps between its marks, so its centre is a mean and needn't be a level. Weight in a distant band can pull a mark far out, and the centre too.", "Densities of states are of both spins, and are converged to about 5%, except beside narrow peaks and in dips. Those at the Fermi level are averaged over about 0.1 eV, so beside a steep edge they take in its tail.", "The rest of the states lies in shells that aren't named, such as most elements' outer s, or in no orbital, as between the atoms. Most metals' empty p shells aren't projected on, so their neighbours' counts and shares take in part of that weight.", "The d shell of Tm is wide enough to take in part of the neighbours' states, so its weight in the filled states and at the Fermi level can be too high.", "These states are calculated without spin–orbit coupling, which would split Pt 5d.", "The remaining notes are on the crystal's structure and ground state.", "Tm is calculated as trivalent, with its 4f electrons held in the core, so their moment and levels are left out. Its PAW file is pslibrary's, regenerated with an added f projector that was set by agreement with VASP.", "The ground state's values with spin–orbit coupling are our DFT code's without it, plus the changes that VASP finds in r²SCAN, since our DFT code can't add it with our PAW files that hold 4f electrons in the core."], "caution": "The crystal's structure or ground state is in some doubt; see the notes after the results.", "structure": {"cell": {"a": 6.935, "b": 9.424, "c": 6.354}, "sites": [["Tm", "4c", 0.0266, 0.25, 0.1304], ["Tm", "8d", 0.1767, 0.0616, 0.6814], ["Pt", "4c", 0.3867, 0.25, 0.9515]], "relaxed_in": "r²SCAN", "starting_structure": "a calculated one from the Materials Project"}, "values": {"filled_shells": {"Tm 5d": {"electrons_per_atom": 2.0, "centre_eV": -1.79, "lower_mark_eV": -4.4, "upper_mark_eV": -0.2}, "Pt 5d": {"electrons_per_atom": 8.9, "centre_eV": -4.01, "lower_mark_eV": -4.4, "upper_mark_eV": -3.4}}, "states_at_the_fermi_level_per_eV_per_atom": 0.94, "mean_states_per_eV_per_atom_in_ranges_from_the_fermi_level": {"−1.5 to 0 eV": 0.7, "−0.3 to 0 eV": 0.98, "0 to 0.3 eV": 0.86, "0 to 1.5 eV": 0.99}, "shares_at_the_fermi_level_percent": {"Tm 5d": 78, "Pt 5d": 4, "the rest": 18}, "states_at_the_fermi_level_per_eV_per_atom_of_its_element": {"Tm 5d": 0.98, "Pt 5d": 0.15}}, "ground_state": {"method": "r²SCAN", "program": "our DFT code", "energy_above_hull_meV_per_atom": 8, "magnetic_order_without_4f_moments": "ferromagnetic", "kind_of_order_is_decided_in_this_method": false}, "notes_on_the_results": {"notes": ["Within 1.5 eV of the Fermi level the density of states, per eV and atom and averaged over about 0.1 eV, is highest (1.50) at +1.45 eV. Within 1.5 eV of the Fermi level it is lowest (0.27) at the lower end of that range.", "The remaining notes are on the crystal's structure and ground state.", "The magnetic order is undecided, since the lowest states are too close to rank with confidence. DFT often gives a metal weak moments, outside its 4f shells, that the real one lacks, so this one's may not be real."]}, "run_times": {"this_property": ["Our DFT code, r²SCAN single point with density of states (16 atoms, 120 k-points, 770-point k-mesh for the density of states, spin-polarised): 2.1 min on 16 vCPUs (AMD EPYC)."]}}